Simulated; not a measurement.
{"formula": "Mg2ZrPt3", "space_group": "P4/mmm", "property": "orbital make-up of the electronic states", "method": {"name": "r²SCAN, with Löwdin's projections of the states", "program": "our DFT code", "known_error": "In our tests on 61 crystals, our DFT code and VASP agreed within 0.05 eV on a centre and 1 point on a share nine times in ten, but another choice of orbitals often changes a share by 10 to 60% of itself, and typically moves a centre by 0.1 eV, or by 0.3 for an early metal's d and 0.7 for a metal's p."}, "notes": ["Our DFT code projects the states on free atoms' orbitals, made orthogonal by Löwdin's method, and our own script averages over energy, so counts and shares are approximate.", "A shell's centre is the mean energy of the middle 80% of its filled states, over all its element's atoms, and its marks are the means around their 10% and 90% points. Its count includes its share of the bonds, so a formally empty shell has one too.", "Energies are from the Fermi level, and states are counted down to −12 eV, or −17 for Zr 4d. A shell may have gaps between its marks, so its centre is a mean and needn't be a level. Weight in a distant band can pull a mark far out, and the centre too.", "Densities of states are of both spins, and are converged to about 5%, except beside narrow peaks and in dips. Those at the Fermi level are averaged over about 0.1 eV, so beside a steep edge they take in its tail.", "The rest of the states lies in shells that aren't named, such as most elements' outer s, or in no orbital, as between the atoms. Most metals' empty p shells aren't projected on, so their neighbours' counts and shares take in part of that weight.", "These states are calculated without spin–orbit coupling, which would split Pt 5d."], "caution": "The crystal's structure or ground state is in some doubt; see the notes after the results.", "structure": {"cell": {"a": 3.049, "c": 10.578}, "sites": [["Mg", "2g", 0, 0, 0.3431], ["Zr", "1a", 0, 0, 0], ["Pt", "1d", 0.5, 0.5, 0.5], ["Pt", "2h", 0.5, 0.5, 0.1802]], "relaxed_in": "r²SCAN", "starting_structure": "a calculated one from the Alexandria database"}, "values": {"filled_shells": {"Zr 4d": {"electrons_per_atom": 3.1, "centre_eV": -2.85, "lower_mark_eV": -5.4, "upper_mark_eV": -0.3}, "Pt 5d": {"electrons_per_atom": 9.2, "centre_eV": -3.67, "lower_mark_eV": -5.2, "upper_mark_eV": -2.2}}, "states_at_the_fermi_level_per_eV_per_atom": 0.35, "mean_states_per_eV_per_atom_in_ranges_from_the_fermi_level": {"−1.5 to 0 eV": 0.37, "−0.3 to 0 eV": 0.35, "0 to 0.3 eV": 0.41, "0 to 1.5 eV": 0.49}, "shares_at_the_fermi_level_percent": {"Zr 4d": 40, "Pt 5d": 31, "the rest": 29}, "states_at_the_fermi_level_per_eV_per_atom_of_its_element": {"Zr 4d": 0.83, "Pt 5d": 0.21}}, "ground_state": {"method": "r²SCAN", "program": "our DFT code", "energy_above_hull_meV_per_atom": 57, "magnetic_order": "antiferromagnetic", "kind_of_order_is_decided_in_this_method": false}, "notes_on_the_results": {"notes": ["Within 1.5 eV of the Fermi level the density of states, per eV and atom and averaged over about 0.1 eV, is highest (0.61) at +0.50 eV. Within 1.5 eV of the Fermi level it is lowest (0.31) at −1.40 eV.", "The remaining notes are on the crystal's structure and ground state.", "The magnetic order is undecided, since the lowest states are too close to rank with confidence. DFT often gives a metal weak moments that the real one lacks, so this one's may not be real."]}, "run_times": {"this_property": ["Our DFT code, r²SCAN single point with density of states (12 atoms, 432 k-points, 1,764-point k-mesh for the density of states, spin-polarised): 32 s on 16 vCPUs (AMD EPYC)."]}}